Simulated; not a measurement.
{"formula": "GaP", "space_group": "F-43m", "property": "the electronic permittivity and Born charges in a chosen functional, on the same structure", "method": {"name": "the electrons' response, starting from the crystal as relaxed in r²SCAN", "program": "our DFT code", "settings": {"functional": "pbesol"}, "run_in": "PBEsol", "as_run": ["Our DFT code calculated the response to a field by perturbation theory in PBEsol, on the structure from r²SCAN."], "by_quantity": ["birefringence: PBEsol, on the structure from r²SCAN, of the electrons alone, at long wavelengths; in size", "electronic permittivity: PBEsol, on the structure from r²SCAN", "refractive index: PBEsol, on the structure from r²SCAN, of the electrons alone, at long wavelengths"], "in_general": "Perturbation theory in the chosen functional, with no U, gives the electrons' response to a uniform field, with local fields and exchange and correlation. The structure and magnetic order stay the ground state's, so a difference between functionals is the electrons' alone. Against about 20 crystals' measurements, the mean permittivity in PBEsol was typically 10% high, in r²SCAN 4% high and in HSE06 2% off, more at narrow gaps. Our DFT code, or in a repeat VASP, gives the permittivity and the Born charges, and our own scripts impose the crystal's symmetry and the charges' sum rule, and take square roots for the indices."}, "notes": ["Our DFT code calculated the response to a field by perturbation theory in PBEsol, on the structure from r²SCAN."], "structure": {"cell": {"a": 5.451}, "sites": [["Ga", "4a", 0, 0, 0], ["P", "4c", 0.25, 0.25, 0.25]], "relaxed_in": "r²SCAN", "starting_structure": "a measured one from the Crystallography Open Database"}, "values": {"electronic_permittivity_in_PBEsol": 10.69, "refractive_index_in_PBEsol": 3.269, "birefringence_in_PBEsol": 0}, "notes_on_the_results": {"notes": ["Electronic permittivity ε∞, with the ions held: 10.69. Well below the gap and above the vibrations, the mean gives a refractive index of 3.269.", "Born charges in e, as means over directions: Ga +2.12, P −2.12."]}, "run_times": {"this_calculation": ["Our DFT code, PBEsol single point (2 atoms, 7×7×7 k-mesh): 1 s on 4 vCPUs (Intel Xeon).", "Our DFT code, PBEsol DFPT permittivity and Born charges with their ground state (2 atoms, 7×7×7 k-mesh, 10×10×10 non-uniform k-mesh for the field's response in a reduced basis): 8 s on 4 vCPUs (Intel Xeon).", "Together these used 36 vCPU-seconds."]}}